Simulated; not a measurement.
{"formula": "CuAu2Zn", "space_group": "I4/mmm", "property": "orbital make-up of the electronic states", "method": {"name": "r²SCAN, with Löwdin's projections of the states", "program": "our DFT code", "known_error": "In our tests on 61 crystals, our DFT code and VASP agreed within 0.05 eV on a centre and 1 point on a share nine times in ten, but another choice of orbitals often changes a share by 10 to 60% of itself, and typically moves a centre by 0.1 eV, or by 0.3 for an early metal's d and 0.7 for a metal's p."}, "notes": ["Our DFT code projects the states on free atoms' orbitals, made orthogonal by Löwdin's method, and our own script averages over energy, so counts and shares are approximate.", "A shell's centre is the mean energy of the middle 80% of its filled states, over all its element's atoms, and its marks are the means around their 10% and 90% points. Its count includes its share of the bonds, so a formally empty shell has one too.", "In our tests against measurement (in arXiv:1505.05245 and arXiv:2007.11150), r²SCAN put the d states of Zn and Cd 1.6 to 3.2 eV too high.", "Energies are from the Fermi level, and states are counted down to −12 eV, or −17 for Zn 3d. A shell may have gaps between its marks, so its centre is a mean and needn't be a level. Weight in a distant band can pull a mark far out, and the centre too.", "Densities of states are of both spins, and are converged to about 5%, except beside narrow peaks and in dips. Those at the Fermi level are averaged over about 0.1 eV, so beside a steep edge they take in its tail.", "These states are calculated without spin–orbit coupling, which would split Au 5d."], "caution": "Some of these results are doubtful; see the notes after them.", "values": {"filled_shells": {"Cu 3d": {"electrons_per_atom": 9.8, "centre_eV": -2.63, "lower_mark_eV": -4.6, "upper_mark_eV": -2.0}, "Au 5d": {"electrons_per_atom": 9.8, "centre_eV": -4.97, "lower_mark_eV": -6.8, "upper_mark_eV": -3.0}, "Zn 3d": {"electrons_per_atom": 10.0, "centre_eV": -7.8, "lower_mark_eV": -8.1, "upper_mark_eV": -6.5}}, "states_at_the_fermi_level_per_eV_per_atom": 0.26, "mean_states_per_eV_per_atom_in_ranges_from_the_fermi_level": {"−1.5 to 0 eV": 0.31, "−0.3 to 0 eV": 0.27, "0 to 0.3 eV": 0.26, "0 to 1.5 eV": 0.24}, "shares_at_the_fermi_level_percent": {"Au 5d": 13, "Cu 3d": 9, "Zn 3d": 1, "the rest": 77}, "states_at_the_fermi_level_per_eV_per_atom_of_its_element": {"Cu 3d": 0.1, "Au 5d": 0.067, "Zn 3d": 0.006}}, "structure": {"cell": {"a": 4.441, "c": 6.089}, "sites": [["Cu", "2a", 0, 0, 0], ["Au", "4d", 0, 0.5, 0.25], ["Zn", "2b", 0, 0, 0.5]], "relaxed_in": "r²SCAN", "starting_structure": "a calculated one from the Open Quantum Materials Database"}, "ground_state": {"method": "r²SCAN", "program": "our DFT code", "energy_above_hull_meV_per_atom": 0, "magnetic_order": "none"}, "notes_on_the_results": {"notes": ["Within 1.5 eV of the Fermi level the density of states, per eV and atom and averaged over about 0.1 eV, is highest (0.36) at the lower end of that range. Within 1.5 eV of the Fermi level it is lowest (0.21) at the upper end of that range.", "The rest of the states lies in shells that aren't named, such as most elements' outer s, or in no orbital, as between the atoms. At the Fermi level it is so large that the named shells are a poor description. Most metals' empty p shells aren't projected on, so their neighbours' counts and shares take in part of that weight."]}, "run_times": {"this_property": ["Our DFT code, r²SCAN single point with density of states (4 atoms, 11×11×11 k-mesh, 21×21×21 k-mesh for the density of states): 35 s on 4 vCPUs (AMD EPYC)."]}}